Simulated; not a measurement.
{"formula": "Rh2S3", "space_group": "Pbcn", "property": "the gap and the moments in a hybrid functional", "method": {"name": "a hybrid functional, starting from the crystal as relaxed in r²SCAN", "program": "dft", "settings": {"hybrid": "r2SCAN0"}, "run_in": "r²SCAN0", "as_run": ["The DFT code calculated the crystal as relaxed in r²SCAN, with no atom moved, in r²SCAN0, which has 25% exact exchange at every range, with the rest of exchange and correlation from r²SCAN."], "in_general": "Bands and any moments are made self-consistent in the hybrid from the ground state's magnetic order, with atoms held and without spin–orbit coupling. The less a crystal screens, the more exact exchange it needs. In our tests against 125 nonmagnetic solids' measured gaps, HSE06 was mostly nearer where PBE0 gave under 5 eV, which averaged 0.5 too wide. PBE0 was nearer above. Beyond 6.5 eV both fell short. The DFT code gives the levels and the moments, and our own scripts find the band edges among them."}, "notes": ["The DFT code calculated the crystal as relaxed in r²SCAN, with no atom moved, in r²SCAN0, which has 25% exact exchange at every range, with the rest of exchange and correlation from r²SCAN."], "structure": {"cell": {"a": 8.513, "b": 6.005, "c": 6.163}, "sites": [["Rh", "8d", 0.1064, 0.2487, 0.0327], ["S", "4c", 0, 0.548, 0.25], ["S", "8d", 0.1515, 0.1092, 0.3935]], "relaxed_in": "r²SCAN", "starting_structure": "a measured one from the Crystallography Open Database"}, "values": {"band_gap_by_r²SCAN0_in_eV": 1.92}, "notes_on_the_results": {"notes": ["Band gap (r²SCAN0): 1.92 eV, direct, at Γ. r²SCAN's own gap is 0.46 eV, and direct."]}, "run_times": {"this_calculation": ["r²SCAN0 single point (20 atoms, 64 k-points): 2.4 min on 16 vCPUs (AMD EPYC).", "r²SCAN0 single point with band energies (20 atoms, 64 k-points, bands at 1 k-point): 2.3 min on 16 vCPUs (AMD EPYC).", "Together these used 76 vCPU-minutes."]}}